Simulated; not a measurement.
{"formula": "CuNb13O33", "space_group": "C2/m", "property": "vacancy", "of": {"defect": "Cu vacancy", "charge": 0}, "method": {"name": "r²SCAN supercell, relaxed in a fixed cell", "program": "dft", "known_error": "In 25 pure metals the vacancy's energy was 0.3 eV from the measured one on average and up to 1.1 eV off, and five vacancies other than O's in compounds with a gap were 0.2 to 1.1 eV too low; no alloy or metallic compound was checked, and of magnetic compounds only two oxides, whose O vacancies were 0.3 and 0.9 eV too high."}, "notes": ["It is in a supercell of 141 atoms that repeats every 11.4 Å.", "This functional tends to spread holes that may really be localised, with a distortion and a deep level, and no starting structure was made to localise one.", "Only the neutral defect was calculated, though in a crystal with a gap a charged one may cost less.", "The remaining notes are on the crystal's structure and ground state.", "r²SCAN binds monovalent Cu in oxides too weakly against divalent Cu and the metal, by about 0.1 eV for each Cu atom in our test against measurement. So it makes Cu₂O unstable against CuO and Cu, though the real one is stable.", "r²SCAN puts Cu's and Ag's filled d levels too high, so such a compound's gap is typically 0.8 to 1.5 eV too narrow, and can close."], "caution": "Some of these results are doubtful; see the notes after them.", "values": {"formation_energy_with_its_atom_put_in_its_element_eV": 0.23, "the_same_with_no_atom_moved_eV": 0.8, "element_as": "fcc Cu (space group Fm-3m)", "change_of_net_moment_muB": null}, "structure": {"cell": {"a": 22.619, "b": 3.811, "c": 15.502, "beta": 91.55}, "sites": [["Cu", "2a", 0, 0, 0], ["Nb", "2c", 0, 0, 0.5], ["Nb", "4i", 0.0694, 0, 0.7285], ["Nb", "4i", 0.088, 0, 0.1805], ["Nb", "4i", 0.1389, 0, 0.9665], ["Nb", "4i", 0.156, 0, 0.4082], ["Nb", "4i", 0.2242, 0, 0.6384], ["Nb", "4i", 0.2927, 0, 0.8726], ["O", "2d", 0, 0.5, 0.5], ["O", "4i", 0.0125, 0, 0.2116], ["O", "4i", 0.0345, 0, 0.6198], ["O", "4i", 0.0731, 0, 0.0486], ["O", "4i", 0.0825, 0, 0.4531], ["O", "4i", 0.102, 0, 0.8649], ["O", "4i", 0.129, 0, 0.2896], ["O", "4i", 0.1526, 0, 0.6931], ["O", "4i", 0.1821, 0, 0.113], ["O", "4i", 0.1959, 0, 0.5267], ["O", "4i", 0.2235, 0, 0.9307], ["O", "4i", 0.2512, 0, 0.3624], ["O", "4i", 0.2664, 0, 0.7637], ["O", "4i", 0.3201, 0, 0.5989], ["O", "4i", 0.3456, 0, 0.0028], ["O", "4i", 0.3884, 0, 0.8336], ["O", "4i", 0.4294, 0, 0.2536]], "relaxed_in": "r²SCAN", "starting_structure": "a measured one from the Crystallography Open Database"}, "ground_state": {"method": "r²SCAN", "program": "dft", "energy_above_hull_meV_per_atom": 3, "magnetic_order": "none"}, "notes_on_the_results": {"notes": ["In the unrelaxed cell, electrons or holes crowd the bands, for which our own rough estimate has taken 1.07 eV off. Without such corrections, relaxing gains 0.68 eV.", "Relaxing moves the nearest atoms: 2 O by 0.01 Å outwards on average.", "It has no moment in this cell, where both spins share an odd number of electrons equally, though a lone vacancy would have at least one unpaired. A state with 1.0 μB lies 0.26 eV lower in this cell. It was set aside, since it lies higher once each has its estimated correction for band filling. That estimate is rough for such a vacancy, so its moment is unsure. The crystal's gap in r²SCAN is 1.04 eV, and the vacancy leaves 1.0 holes in the valence band or near it. Electrons or holes crowd the band of so small a cell, and an estimate of that, 0.96 eV, has been taken off the energy. Even so, the vacancy's energy can lie 0.5 eV from a lone one's.", "A learned potential (PET-OMat) finds the crystal itself ready to distort, which may be its own error, so DFT started from the undistorted crystal. Other minima weren't looked for, and one may be lower.", "The crystal lies above a mixture that has elemental Cu, so Cu's chemical potential in it may be above the element's, which would raise the energy by as much."]}, "run_times": {"this_property": ["Choice of a supercell: 1 s on 16 vCPUs (Intel Xeon).", "The learned potential PET-OMat, relaxations of a supercell with a vacancy (140 atoms, 1 defect position): 4.2 min on 16 vCPUs (Intel Xeon).", "r²SCAN relaxation in a fixed cell, 3 runs (4 k-points): from 62 s (141 atoms, 7 steps) to 3.0 min (140 atoms, spin-polarised, 9 steps) on 16 vCPUs (AMD EPYC), summing to 5.4 min.", "r²SCAN single point, 5 runs: from 25 s (140 atoms, 4 k-points) to 80 s (140 atoms, 4 k-points, spin-polarised) on 16 vCPUs (AMD EPYC), summing to 4.7 min.", "r²SCAN single point (47 atoms, 12 k-points): 25 s on 4 vCPUs (AMD EPYC).", "Together these used 3.8 vCPU-hours.", "Its runs, timed or not, include those on the perfect crystal, but not any shared ones behind its element's energy."]}}